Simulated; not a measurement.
{"formula": "Ta", "space_group": "Im-3m", "property": "dilute substitutional solute", "of": {"solute": "Ru"}, "method": {"name": "r²SCAN supercell, relaxed in a fixed cell and corrected for its strain", "program": "dft", "known_error": "In pure non-magnetic metals, plain r²SCAN missed 22 measured heats of solution by 0.13 eV on average and up to 0.5, 32 changes of volume by 0.6 Å³ and up to 3.8, with transition metals' the worst, and 18 bindings with a vacancy by 0.07 eV and up to 0.2, and all three heats at saturation were 0.3 to 0.7 eV too high."}, "notes": ["One atom of Ru took the place of one of Ta in a supercell of 54 atoms that repeats every 9.9 Å, and the atoms were relaxed in the fixed cell.", "No site between the atoms was calculated. Each relaxation kept its starting symmetry, so a lower form with less would have been missed. Zero-point motion and the entropy of vibrations are left out.", "The values leave out spin–orbit coupling.", "The remaining notes are on the crystal's structure and ground state.", "A real form can lie above another if it is made at high pressure or temperature. DFT can also misrank two forms, as r²SCAN puts rutile above anatase, and hcp Co above bcc."], "caution": "The crystal's structure or ground state is in some doubt; see the notes after the results.", "values": {"replaces": "Ta", "heat_of_solution_from_its_element_eV": -1.32, "heat_of_solution_at_saturation_eV": 0.06, "change_of_volume_Å3_per_solute_atom": -5.7, "strongest_binding_with_a_neighbouring_vacancy_eV": 0.23}, "structure": {"cell": {"a": 3.305}, "sites": [["Ta", "2a", 0, 0, 0]], "relaxed_in": "r²SCAN", "starting_structure": "a measured one from the Crystallography Open Database"}, "ground_state": {"method": "r²SCAN", "program": "dft", "energy_above_hull_meV_per_atom": 9, "magnetic_order": "none"}, "notes_on_the_results": {"notes": ["Its heat of solution is −1.32 eV, counted from hcp Ru (space group P6_3/mmc), so dissolving it gives off heat. At saturation the heat is 0.06 eV, with a chemical potential, counted from the element at 0 K, of −1.37 eV for Ru, in equilibrium with solid Ta₅Ru from Alexandria. The higher that is, the less dissolves.", "Relaxing moves the nearest atoms: 14 Ta by 0.02 Å inwards on average. By the cell's stress and the host's bulk modulus, each atom of Ru would shrink the crystal by 5.7 Å³, or 32% of a mean atom's volume. For the fixed cell's strain, 0.01 eV has been taken off its energy there. The Ru has next to no moment.", "Its binding energy with a vacancy of Ta at 3.30 Å is 0.23 eV, so they attract. There the Ru hardly moves towards the empty site or away. With other neighbours it is −0.23 eV for Ta at 2.86 Å. Each is counted from the solute and the vacancy in cells of their own, with every cell corrected for its strain.", "The remaining notes are on the crystal's structure and ground state.", "The crystal lies 9 meV per atom above another structure of this formula, a measured one (COD 2105715) in space group P-42_1m."]}, "run_times": {"this_property": ["Choice of a supercell: 4 s on 16 vCPUs (Intel Xeon).", "r²SCAN single point, 3 runs (1 atom, 6,912 k-points): 4 to 5 s each on 4 vCPUs (AMD EPYC), summing to 14 s.", "r²SCAN single point, 8 runs: from 23 s (54 atoms, 3×3×3 k-mesh, spin-polarised) to 92 s (53 atoms, 128 k-points) on 16 vCPUs (AMD EPYC), summing to 6.8 min.", "r²SCAN relaxation in a fixed cell, 8 runs (3×3×3 k-mesh): from 13 s (54 atoms, 3 steps) to 62 s (53 atoms, 7 steps) on 16 vCPUs (AMD EPYC), summing to 4.7 min.", "Together these used 3.1 vCPU-hours.", "Its runs, timed or not, include those on the perfect crystal, but not any shared ones behind its elements' energies and its competing phases."]}}